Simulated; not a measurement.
{"formula": "Sc4Ru2CuAl", "space_group": "R-3m", "property": "plasma frequency and Fermi velocity", "method": {"name": "r²SCAN", "program": "The DFT code and BoltzTraP2 26.3.1", "known_error": "In our tests on 28 metals, its plasma frequencies missed the measured ones by 13% in the median and were mostly too high, most of all in the magnets Fe and FeSn, at 1.7 and 2.6 times the measured."}, "notes": ["BoltzTraP2 interpolated the bands from 396 irreducible k-points. The sums over the Fermi surface are at 300 K, without spin–orbit coupling. The plasma frequency is Drude's, unscreened. All electrons are taken to have one mean free path λ, which isn't calculated. Correlations that make electrons heavier are left out."], "values": {"plasma_frequency_eV": 4.24, "rms_fermi_velocity_1e5_m_per_s": 4.8, "resistivity_times_mean_free_path_1e-16_ohm_m2": 13.9, "lowest_plasma_frequency_eV": 3.98, "highest_plasma_frequency_eV": 4.36, "resistivity_times_mean_free_path_along_best_axis_1e-16_ohm_m2": 13.1, "resistivity_times_mean_free_path_along_worst_axis_1e-16_ohm_m2": 15.8}, "structure": {"cell": {"a": 4.595, "c": 22.483}, "sites": [["Sc", "6c", 0, 0, 0.1216], ["Sc", "6c", 0, 0, 0.3719], ["Ru", "6c", 0, 0, 0.2477], ["Cu", "3a", 0, 0, 0], ["Al", "3b", 0, 0, 0.5]], "relaxed_in": "r²SCAN", "starting_structure": "a calculated one from the Alexandria database"}, "ground_state": {"method": "r²SCAN", "program": "dft", "energy_above_hull_meV_per_atom": 44, "magnetic_order": "none"}, "notes_on_the_results": {"notes": ["The plasma frequency is 4.36 eV in the ab plane and 3.98 along c, with a root mean square of 4.24. On their own k-mesh, these sums have 0.51 states per eV and atom at the Fermi level.", "The resistivity times λ is 13.1 × 10⁻¹⁶ Ω m² in the ab plane and 15.8 along c, with a harmonic mean of 13.9."]}, "run_times": {"this_property": ["r²SCAN single point with band energies, 2 runs (8 atoms, 392 k-points): 13 s (bands at 58 k-points) and 17 s (bands at 144 k-points) on 4 vCPUs (AMD EPYC).", "r²SCAN single point with band energies, 3 runs (8 atoms, 392 k-points): from 9 s (bands at 396 k-points) to 14 s (bands at 320 k-points) on 16 vCPUs (AMD EPYC), summing to 35 s.", "BoltzTraP2, band interpolation and Boltzmann transport, 3 runs (8 atoms, 4 bands): from 3 s (58 irreducible k-points) to 6 s (144 irreducible k-points) on 4 vCPUs (Intel Xeon), summing to 13 s.", "Together these used 12 vCPU-minutes."]}}